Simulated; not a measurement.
{"formula": "Cd4As2I3", "space_group": "Pa-3", "property": "the gap and the moments in a hybrid functional", "method": {"name": "a hybrid functional, starting from the crystal as relaxed in r²SCAN+rVV10", "program": "dft", "settings": {"hybrid": "PBE0"}, "run_in": "PBE0", "as_run": ["The DFT code calculated the crystal as relaxed in r²SCAN+rVV10, with no atom moved, in PBE0, which has 25% exact exchange at every range, with the rest of exchange and correlation from PBE."], "in_general": "Bands and any moments are made self-consistent in the hybrid from the ground state's magnetic order, with atoms held and without spin–orbit coupling. The less a crystal screens, the more exact exchange it needs. In our tests against 125 nonmagnetic solids' measured gaps, HSE06 was mostly nearer where PBE0 gave under 5 eV, which averaged 0.5 too wide. PBE0 was nearer above. Beyond 6.5 eV both fell short. The DFT code gives the levels and the moments, and our own scripts find the band edges among them.", "caveats": ["Spin–orbit coupling, which is left out, may narrow this gap. In our tests on 207 iodides, pooled over methods from PBE and r²SCAN to hybrids and G₀W₀, it took 0.2 eV off the gap in the median, and up to 0.5."]}, "notes": ["The DFT code calculated the crystal as relaxed in r²SCAN+rVV10, with no atom moved, in PBE0, which has 25% exact exchange at every range, with the rest of exchange and correlation from PBE."], "values": {"band_gap_by_PBE0_in_eV": 2.83}, "structure": {"cell": {"a": 13.018}, "sites": [["Cd", "8c", 0.2174, 0.2174, 0.2174], ["Cd", "24d", 0.0003, 0.244, 0.5332], ["As", "8c", 0.1029, 0.1029, 0.1029], ["As", "8c", 0.4465, 0.4465, 0.4465], ["I", "24d", 0.0619, 0.7427, 0.6879]], "relaxed_in": "r²SCAN+rVV10", "starting_structure": "a measured one from the Crystallography Open Database"}, "notes_on_the_results": {"notes": ["Band gap (PBE0): 2.83 eV, indirect, from a point near k = (0.33, 0, 0) to Γ. At their nearest, the two edges' k-points lie 0.16 Å⁻¹ apart. The least direct gap is 2.87 eV, at Γ. Spin–orbit coupling, which is left out, may narrow this gap. In our tests on 207 iodides, pooled over methods from PBE and r²SCAN to hybrids and G₀W₀, it took 0.2 eV off the gap in the median, and up to 0.5. r²SCAN+rVV10's own gap is 1.82 eV, and its least direct gap is 1.85 eV. Here k is in the reciprocal axes of the conventional cell."]}, "run_times": {"this_calculation": ["PBE0 single point with band energies (72 atoms, 4 k-points, bands at 1 k-point): 2.4 min on 32 vCPUs (AMD EPYC)."]}}